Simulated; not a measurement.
{"formula": "Y4GeTe2Se", "space_group": "P2/m", "property": "orbital make-up of the electronic states", "method": {"name": "r²SCAN+rVV10, with Löwdin's projections of the states", "program": "our DFT code", "known_error": "In our tests on 61 crystals, our DFT code and VASP agreed within 0.05 eV on a centre and 1 point on a share nine times in ten, but another choice of orbitals often changes a share by 10 to 60% of itself, and typically moves a centre by 0.1 eV, or by 0.3 for an early metal's d and 0.7 for a metal's p."}, "notes": ["Our DFT code projects the states on free atoms' orbitals, made orthogonal by Löwdin's method, and our own script averages over energy, so counts and shares are approximate.", "A shell's centre is the mean energy of the middle 80% of its filled states, over all its element's atoms, and its marks are the means around their 10% and 90% points. Its count includes its share of the bonds, so a formally empty shell has one too.", "Energies are from the Fermi level, and states are counted down to −17 eV. A shell may have gaps between its marks, so its centre is a mean and needn't be a level. Weight in a distant band can pull a mark far out, and the centre too.", "Densities of states are of both spins, and are converged to about 5%, except beside narrow peaks and in dips. Those at the Fermi level are averaged over about 0.1 eV, so beside a steep edge they take in its tail.", "The rest of the states lies in shells that aren't named, such as most elements' outer s, or in no orbital, as between the atoms. Most metals' empty p shells aren't projected on, so their neighbours' counts and shares take in part of that weight.", "The d shell of Y is wide enough to take in part of the neighbours' states, so its weight in the filled states and at the Fermi level can be too high.", "These states are calculated without spin–orbit coupling, which would split Se 4p and Te 5p."], "structure": {"cell": {"a": 7.258, "b": 4.197, "c": 7.444, "beta": 109.07}, "sites": [["Y", "2m", 0.2516, 0, 0.7796], ["Y", "2n", 0.2326, 0.5, 0.2197], ["Ge", "1a", 0, 0, 0], ["Te", "1f", 0, 0.5, 0.5], ["Te", "1g", 0.5, 0, 0.5], ["Se", "1e", 0.5, 0.5, 0]], "relaxed_in": "r²SCAN+rVV10", "starting_structure": "a calculated one from the Alexandria database"}, "values": {"filled_shells": {"Y 4d": {"electrons_per_atom": 2.1, "centre_eV": -3.27, "lower_mark_eV": null, "upper_mark_eV": -0.4}, "Ge 4s": {"electrons_per_atom": 1.3, "centre_eV": -8.62, "lower_mark_eV": -8.8, "upper_mark_eV": -7.6}, "Ge 4p": {"electrons_per_atom": 3.3, "centre_eV": -2.16, "lower_mark_eV": -3.6, "upper_mark_eV": -1.6}, "Te 5s": {"electrons_per_atom": 1.6, "centre_eV": -12.53, "lower_mark_eV": -12.9, "upper_mark_eV": -12.1}, "Te 5p": {"electrons_per_atom": 4.6, "centre_eV": -4.15, "lower_mark_eV": -5.4, "upper_mark_eV": -2.8}, "Se 4p": {"electrons_per_atom": 4.6, "centre_eV": -5.06, "lower_mark_eV": -5.8, "upper_mark_eV": -3.9}}, "states_at_the_fermi_level_per_eV_per_atom": 0.35, "mean_states_per_eV_per_atom_in_ranges_from_the_fermi_level": {"−1.5 to 0 eV": 0.19, "−0.3 to 0 eV": 0.37, "0 to 0.3 eV": 0.34, "0 to 1.5 eV": 0.54}, "shares_at_the_fermi_level_percent": {"Y 4d": 83, "Te 5p": 6, "Ge 4p": 3, "Se 4p": 2, "the rest": 6}, "states_at_the_fermi_level_per_eV_per_atom_of_its_element": {"Y 4d": 0.58, "Ge 4s": 0.004, "Ge 4p": 0.091, "Te 5s": 0.003, "Te 5p": 0.079, "Se 4p": 0.048}}, "ground_state": {"method": "r²SCAN+rVV10", "program": "our DFT code", "energy_above_hull_meV_per_atom": 0, "magnetic_order": "none"}, "notes_on_the_results": {"notes": ["Part of Y 4d lies far down, among the s bands, which pull its lower mark down to −8.8 eV, so that isn't given as a value.", "Within 1.5 eV of the Fermi level the density of states, per eV and atom and averaged over about 0.1 eV, is highest (0.84) at the upper end of that range. Within 1.5 eV of the Fermi level it is lowest (0.062) at −1.10 eV."]}, "run_times": {"this_property": ["Our DFT code, r²SCAN+rVV10 single point with density of states (8 atoms, 225 k-points, 1,600-point k-mesh for the density of states): 37 s on 16 vCPUs (AMD EPYC)."]}}